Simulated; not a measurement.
{"formula": "VPdPt14", "space_group": "P4/mmm", "property": "plasma frequency and Fermi velocity", "method": {"name": "r²SCAN", "program": "The DFT code and BoltzTraP2 26.3.1", "known_error": "In our tests on 28 metals, its plasma frequencies missed the measured ones by 13% in the median and were mostly too high, most of all in the magnets Fe and FeSn, at 1.7 and 2.6 times the measured."}, "notes": ["BoltzTraP2 interpolated the bands from 9900 irreducible k-points. The sums over the Fermi surface are at 300 K, without spin–orbit coupling. The plasma frequency is Drude's, unscreened. All electrons are taken to have one mean free path λ, which isn't calculated. Correlations that make electrons heavier are left out.", "These are the figures of the magnetic order that is given, and can change much with that order.", "The remaining notes are on the crystal's structure and ground state.", "r²SCAN can give a metal moments that are too large, or that the real one lacks, and can choose the wrong order."], "values": {"plasma_frequency_eV": 5.03, "rms_fermi_velocity_1e5_m_per_s": 3.17, "resistivity_times_mean_free_path_1e-16_ohm_m2": 7.02, "lowest_plasma_frequency_eV": 4.6, "highest_plasma_frequency_eV": 5.23, "resistivity_times_mean_free_path_along_best_axis_1e-16_ohm_m2": 6.65, "resistivity_times_mean_free_path_along_worst_axis_1e-16_ohm_m2": 7.9, "spin_polarisation_of_current_percent": -12}, "structure": {"cell": {"a": 5.549, "c": 7.857}, "sites": [["V", "1a", 0, 0, 0], ["Pd", "1c", 0.5, 0.5, 0], ["Pt", "1b", 0, 0, 0.5], ["Pt", "1d", 0.5, 0.5, 0.5], ["Pt", "2e", 0, 0.5, 0.5], ["Pt", "2f", 0, 0.5, 0], ["Pt", "8r", 0.2468, 0.2468, 0.244]], "relaxed_in": "r²SCAN", "starting_structure": "a calculated one from the Alexandria database"}, "ground_state": {"method": "r²SCAN", "program": "dft", "energy_above_hull_meV_per_atom": 18, "magnetic_order": "ferrimagnetic", "kind_of_order_is_decided_in_this_method": false}, "notes_on_the_results": {"notes": ["The plasma frequency is 5.23 eV in the ab plane and 4.60 along c, with a root mean square of 5.03.", "The resistivity times λ is 6.65 × 10⁻¹⁶ Ω m² in the ab plane and 7.90 along c, with a harmonic mean of 7.02.", "The mean plasma frequency is 3.35 eV for the majority spin and 3.76 eV for the minority spin, which add in squares. In these sums the two spins have 0.81 and 0.64 states per eV and atom, with root-mean-square velocities of 2.82 and 3.57 × 10⁵ m/s. With one relaxation time, the current's spin polarisation is 12%, in favour of the minority spin."]}, "run_times": {"this_property": ["r²SCAN single point with band energies, 69 runs (16 atoms, 1,152 k-points, spin-polarised): from 42 s (bands at 40 k-points) to 3.5 min (bands at 277 k-points) on 16 vCPUs, summing to 2.3 h.", "BoltzTraP2, band interpolation and Boltzmann transport, 5 runs (16 atoms, 40 bands): from 5 s (40 irreducible k-points) to 24 s (1,404 irreducible k-points) on 4 vCPUs (AMD EPYC), summing to 53 s.", "BoltzTraP2, band interpolation and Boltzmann transport, 2 runs (16 atoms, 40 bands): 84 s (3,600 irreducible k-points) and 12 min (9,900 irreducible k-points) on 32 vCPUs (AMD EPYC).", "Together these used 45 vCPU-hours."]}}